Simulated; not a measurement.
{"formula": "VCu4ZnAl2", "space_group": "P4/mmm", "property": "magnetic ground state among collinear orders", "method": {"name": "r²SCAN", "program": "dft", "known_error": "On metals of V to Ni other than oxides and halides in our tests, it told rightly whether a magnet has a net moment or is an antiferromagnet in 82 of 96, made strong magnets' net moments 14% too large on average, and gave moments to 13 of 22 that have no magnetic order. Its competing phases and elements may have used any of our builds. Put on one zero, their energies agreed within 0.13 meV per atom in nine of ten, but about one magnetic run in fifty ended in another state."}, "notes": ["The moments are spins alone, and a site's is that within a sphere whose radius is about 0.4 of its atom's shortest bond.", "Plain r²SCAN's moments in the antiferromagnetic metals that we tested were about right where the measured ones are large, but 1 to 2 μB too high where those are about 2 μB or less. Plain r²SCAN also gives moments, small or large, to many metals that have no magnetic order."], "caution": "Some of these results are doubtful; see the notes after them.", "structure": {"cell": {"a": 3.998, "c": 6.438}, "sites": [["V", "1a", 0, 0, 0], ["Cu", "4i", 0, 0.5, 0.258], ["Zn", "1d", 0.5, 0.5, 0.5], ["Al", "1b", 0, 0, 0.5], ["Al", "1c", 0.5, 0.5, 0]], "relaxed_in": "r²SCAN", "starting_structure": "a calculated one from the Open Quantum Materials Database"}, "values": {"magnetic_order": "antiferromagnetic", "kind_of_order_is_decided_in_this_method": true, "net_moment_μB_per_formula_unit": 0.0, "site_moments_μB": {"V": [1.67, -1.67], "Cu": [0.04, -0.04, 0.0]}, "list_of_orders": [{"order": "the ground state's order (spins opposed in half of the V–V pairs at 3.99 Å and none at 6.43 Å)", "energy_meV_per_magnetic_atom": -94}, {"order": "spins opposed in none of the V–V pairs at 3.99 Å and all at 6.43 Å (1.3 μB on V)", "energy_meV_per_magnetic_atom": -61}, {"order": "spins opposed in half of the V–V pairs at 3.99 Å and all at 6.43 Å", "energy_meV_per_magnetic_atom": -49}, {"order": "spins opposed in all of the V–V pairs at 3.99 Å and all at 6.43 Å", "energy_meV_per_magnetic_atom": -9.0}, {"order": "parallel spins (1.0 μB on V)", "energy_meV_per_magnetic_atom": 0}]}, "ground_state": {"method": "r²SCAN", "program": "dft", "energy_above_hull_meV_per_atom": 69}, "notes_on_the_results": {"notes": ["By their coarse meshes of k-points, the list's energies can be several meV off.", "Spins are opposed in half of the V–V pairs at 4.00 Å and in all at 5.65 Å. The spins form alternating (100) layers, 4.0 Å apart.", "This is the lowest state found from eight collinear starts. The list's distances and energies, per V, are from rougher runs with fewer k-points, on the structure relaxed from parallel spins. With the two compared states relaxed and with the full k-points, this state lies 103 meV per V below parallel spins. The list leaves out further states, from +27 up.", "In its magnetic order, a distortion strains the crystal by up to 0.4%, which is averaged out in the structure that is given."]}}